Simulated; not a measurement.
{"formula": "RbBiNiBr6", "space_group": "P312", "property": "magnetic ground state among collinear orders", "method": {"name": "r²SCAN+U+rVV10 (U = 2.4 eV on Ni)", "program": "dft", "known_error": "On oxides and halides with a U in our tests, it told rightly whether a magnet has a net moment or is an antiferromagnet in 158 of 184, missed measured ordered moments by 0.3 μB on average, and gave an order to 10 of 11 that really have none. Its competing phases and elements may have used any of our builds. Put on one zero, their energies agreed within 0.13 meV per atom in nine of ten, but about one magnetic run in fifty ended in another state."}, "notes": ["The moments are spins alone, and a site's is that within a sphere whose radius is about 0.4 of its atom's shortest bond.", "The values with spin–orbit coupling rest on a further run, with no atom moved and the spins started along c. All the others leave it out.", "In our tests on five chlorides and bromides, the gap in r²SCAN with a U was up to 1.5 eV too narrow.", "With spin–orbit coupling a gap in r²SCAN+U+rVV10 is usually too narrow, so it needn't be nearer the real one than the gap without."], "caution": "Some of these results are doubtful; see the notes after them.", "structure": {"cell": {"a": 7.04, "c": 7.373}, "sites": [["Rb", "1a", 0, 0, 0], ["Bi", "1d", "1/3", "2/3", 0.5], ["Ni", "1f", "2/3", "1/3", 0.5], ["Br", "6l", 0.3826, 0.0312, 0.7093]], "relaxed_in": "r²SCAN+U+rVV10 (U = 2.4 eV on Ni)", "starting_structure": "a calculated one from the Alexandria database"}, "values": {"magnetic_order": "ferromagnetic", "kind_of_order_is_decided_in_this_method": false, "net_moment_μB_per_formula_unit": 2.0, "magnetisation_T": 0.074, "site_moments_μB": {"Ni": 1.66, "Br": 0.04}, "with_spin_orbit": {"sizes_of_spin_moments_μB": {"Ni": 1.66}, "net_spin_moment_μB_per_formula_unit": 2.0}, "without_it_on_the_same_k_points": {"sizes_of_spin_moments_μB": {"Ni": 1.66}, "net_spin_moment_μB_per_formula_unit": 2.0}, "list_of_orders": [{"order": "spins opposed in 2/3 of the Ni–Ni pairs at 7.04 Å and none at 7.37 Å", "energy_meV_per_magnetic_atom": -0.2}, {"order": "spins opposed in 2/3 of the Ni–Ni pairs at 7.04 Å and all at 7.37 Å", "energy_meV_per_magnetic_atom": -0.2}, {"order": "spins opposed in none of the Ni–Ni pairs at 7.04 Å and all at 7.37 Å", "energy_meV_per_magnetic_atom": -0.2}, {"order": "parallel spins", "energy_meV_per_magnetic_atom": 0}]}, "ground_state": {"method": "r²SCAN+U+rVV10", "program": "dft", "energy_above_hull_meV_per_atom": 50}, "notes_on_the_results": {"notes": ["By their coarse meshes of k-points, the list's energies can be several meV off.", "The magnetic order is undecided, since the lowest states are too close to rank with confidence. One of them has opposed spins and no net moment, and the values are for another. The spins lie 7.0 Å or more apart and hardly couple, so they would be paramagnetic at all but the lowest temperatures.", "No state is clearly lower than this one, of those found from five collinear starts. The list's distances and energies, per Ni, are from rougher runs with fewer k-points, on the structure relaxed from parallel spins. With the full k-points, and relaxed only where that promised a gain, the best other state lies 0.2 meV per Ni lower. That is so slight that parallel spins are shown by convention. In the rougher runs, an opposed order at −0.2 meV per Ni has a gap in r²SCAN+U+rVV10 that is 0.06 eV wider than parallel spins'. The list leaves out the state without moments, which lies at +2172."]}}